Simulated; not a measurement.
{"fragment": "Al(CH3)3", "formula": "AlC3H9", "covered_by": "CO*, 12 in the cell, or 11.2 a nm²", "face": "RuAl(100)", "about": "Part of a network of reactions for the thermal atomic layer deposition of RuAl on itself. The slab was cut from the crystal at rev-vdW-DF2's lattice (a = 2.993 Å), and is 8.8 Å thick, with its lowest 57% of atoms held and Al outermost. In rev-vdW-DF2 it had the lowest surface energy of 8 endings of 5 low-index faces that aren't polar, each in its smallest cell, at chemical potentials midway between those of the film's equilibria with its two neighbouring solids. In rev-vdW-DF2's tests of this slab with Cl, CO and an adatom, a finer k-mesh than the energies' moved an energy of adsorption by up to 0.02 eV (0.9%), a wider cell (where the site was the same) by 0.02 eV (0.9%), and more held layers by 0.02 eV (1.2%), where the percentages are of those energies' mean size.", "method": "Plane-wave PAW DFT in our DFT code. rev-vdW-DF2 made the structures and vibrations, from starts that learned potentials proposed, and r²SCAN+rVV10, optB88-vdW and RPBE are single points on those structures. optB88-vdW is close kin to rev-vdW-DF2, so their agreement shows little. RPBE has no dispersion, so it binds large fragments too weakly, to the slab and to each other. A star marks what is adsorbed. Energies are electronic, with no zero-point energy unless they say so. PET-MAD ran with D3 dispersion. The slab is Al48Ru36, with its lowest 48 atoms held, in a cell of 1.07 nm² by 32.5 Å, with a dipole correction. Its k-mesh is 2×2 shifted for structures and 3×3 for energies, which are extrapolated from a Gaussian smearing of 0.2 eV. Each energy had a search for lower electronic states. rev-vdW-DF2's also tested for a magnet, and the other methods have spin only where it found one. In a bond or a structure the slab's atoms are marked (s) and the layer's (l), and z is from the slab's highest atom under the layer alone. Atoms count as bonded within 1.22 times the sum of their covalent radii plus 0.1 Å, and hollows of different stacking aren't told apart. Wavenumbers are with the slab held still, so by the reduced mass the stretch of a bond to one of its atoms is too low, by up to about half where that atom is much the lighter. The layer is held still too, so the stretch of a heavy atom's bond to one of its light atoms can be several times too low. The layer's copies are spectators, and whatever the equation names is added to them. Every structure has that same count, which stay whole on the slab but are arranged anew, and its energy is taken against the layer alone, as its own search arranged it, which needn't be the lowest way. What is added can squeeze the spectators into the rest of a small cell, which can cost more than on a wide face at this coverage. Only a metal atom that is added, bare or in a complex, may bond to spectators, and not if one of its ligands is their like. Any other bond to one counts as another species, and so as another step. Whether such a layer would form, or last at a process's temperature, isn't tested here.", "the_layer_alone_in_rev-vdW-DF2": {"copies_by_their_bonds": {"C to 1 Al": 12}}, "known_errors": ["Against 9 binding energies of H, O and small molecules on Ru, Rh and Ir, derived from measurements, the mean absolute error was 0.33 eV (29% of the mean size) in rev-vdW-DF2, 0.49 (43%) in r²SCAN+rVV10, 0.33 (29%) in optB88-vdW and 0.29 (25%) in RPBE. In rev-vdW-DF2, all of them were too strong. RPBE's error is mostly that of NH₃ and two alkanes, which it binds too weakly or not at all. In rev-vdW-DF2, 7 differences between them of over 0.2 eV (0.61 on average) were 25% off, and 100% had the right sign. So rev-vdW-DF2 missed our pass mark (0.2 eV and 25%, with differences under 50% off and 85% right in sign). Trends between faces are barely tested. No measured case had a halogen, a precursor or a large ligand, or was on Mo or a compound.", "In all 26 whole reactions that were checked against tabulated enthalpies (of metal halides, carbonyls and RuO₄), all four methods put the way from the gaseous precursor to the film too far uphill, by a mean 1.6 to 1.9 eV a molecule (47% to 57% of the mean size). Their spread doesn't show this error, and how it's shared among the steps is unknown.", "That check is of clean faces. Among spectators only two values were checked, water's binding among O on Ru and CO's barrier to burning among O on Rh (with 0.44 of a layer, against the measured 0.5), and the mean absolute error was 0.18 eV (20% of the mean size) in rev-vdW-DF2, 0.33 (37%) in r²SCAN+rVV10, 0.18 (21%) in optB88-vdW and 0.27 (30%) in RPBE. These are too few for a pass.", "A lower arrangement may exist. A fragment that is no step's reactant has seldom had such a start.", "Of 161 random states and tops on covered faces, a search twice as long from another seed found one lower by over 0.1 eV for 29 (18%), by 1.12 eV at most, and only a higher one for 25. It found one for 1 of the 2 that had none.", "In 14 random cases with no spin in the narrower cells, VASP's r²SCAN+rVV10 gave the saddles' heights over their two ends within 0.008 eV of this program's on average (1.0% of their mean size), and 0.04 eV at worst."], "search": "The learned potential PET-MAD relaxed 56 starts, and then 32 changes to the lowest. The starts brought the free molecule down onto the layer or into a hole in it, or took its poses from the clean face, so a lower form may lie behind a barrier. Some were set aside, as two spectators came within bonding distance (41 starts). Another learned potential relaxed the lowest again. DFT relaxed 5 of the proposed structures.", "reaction": "Al(CH3)3(g) → Al(CH3)3*", "its_energy_eV": {"covered": {"rev-vdW-DF2": -0.3, "r²SCAN+rVV10": -0.32, "optB88-vdW": -0.46, "RPBE": 0.13, "range": "0.59 eV, 195% of their mean size (0.16 eV without RPBE)", "signs": "differ, but only by RPBE's"}, "clean": {"rev-vdW-DF2": -1.49, "r²SCAN+rVV10": -1.71, "optB88-vdW": -1.47, "RPBE": -0.55}}, "rise_from_the_clean_face_eV": {"rev-vdW-DF2": 1.19, "r²SCAN+rVV10": 1.38, "optB88-vdW": 1.01, "RPBE": 0.68, "range": "0.70 eV, 66% of their mean size (0.37 eV without RPBE)", "signs": "agree"}, "in_rev-vdW-DF2": {"bonded": "it lies clear of the slab", "bonded_on_the_clean_face": "Al to 4 Al and 1 Ru; C to 1 Al (×2)", "bonds_to_the_slab_Å": "none, and the nearest contact is 5.78 Å", "own_bonds_Å": {"Al1–C2": 1.97, "Al1–C6": 1.97, "Al1–C10": 1.97}, "bader_charge_e": 0.04, "bader_charges_e": {"Al1": 2.26, "C2": -0.72, "C6": -0.72, "C10": -0.72}, "work_function_eV": {"the_layer_alone": 5.19, "with_it": 5.3}, "wavenumbers_cm-1": "26 32 35 49 82 85 103 109 118 170 171 184 509 537 542 568 627 638 693 733 735 1182 1183 1185 1396 1399 1400 1406 1407 1415 2923 2924 2925 2985 2986 2987 3014 3014 3018", "to_the_nearest_spectators_Å": ["H3–O(l) 2.84", "H4–O(l) 2.84", "H8–O(l) 2.86"], "structure_Å": "Al1 0.00 0.00 6.05; C2 -1.93 -0.39 6.09; H3 -2.54 0.40 5.62; H4 -2.19 -1.35 5.62; H5 -2.26 -0.45 7.14; C6 0.60 1.87 6.17; H7 0.03 2.54 5.51; H8 1.67 2.00 5.95; H9 0.44 2.24 7.20; C10 1.28 -1.49 6.17; H11 2.31 -1.20 5.95; H12 1.27 -1.90 7.20; H13 1.00 -2.33 5.51; O(l) -2.13 1.76 3.16; O(l) -1.28 -2.44 3.16; O(l) 2.04 2.53 3.16"}, "notes": ["Al(CH3)3* is bound differently on the clean face (Al to 4 Al and 1 Ru; C to 1 Al (×2)), so the two faces' values are of unlike states."], "doubts": ["Some of these results are doubtful; see the notes after them."], "notes_on_the_results": {"doubts": ["On PET-MAD 7 of 56 starts of Al(CH3)3* broke up, so it may split where it reaches the slab, as most of those starts put it in a ready hole in the layer. Its state is only the lowest that stayed whole."]}, "run_times": ["a search for a fragment's layers with the learned potential PET-MAD (132 atoms): 3,800 s on 16 vCPUs (AMD EPYC).", "anneals by molecular dynamics, and relaxations with a learned potential, and not DFT (108 atoms): 190 s on one shared H100.", "relaxations with a learned potential, and not DFT, 2 runs (108 to 121 atoms): 1 to 2 s each on one shared H100.", "rev-vdW-DF2 relaxation of a slab in our DFT code, 9 runs (108 to 121 atoms): 61 to 1,000 s each on 16 vCPUs (AMD EPYC, Intel Xeon).", "rev-vdW-DF2 single point on a slab in our DFT code, with a search for lower electronic states, 4 runs (108 to 121 atoms): 26 to 784 s each on 16 vCPUs (AMD EPYC, Intel Xeon).", "a search for a fragment's poses with the learned potential PET-MAD (97 atoms): 335 s on 16 vCPUs (AMD EPYC).", "a search for a fragment's poses among spectators with the learned potential PET-MAD (121 atoms): 530 s on 16 vCPUs (AMD EPYC).", "r²SCAN+rVV10 single point on a slab in our DFT code, with a search for lower electronic states, 2 runs (108 to 121 atoms): 163 to 264 s each on 16 vCPUs (AMD EPYC).", "optB88-vdW single point on a slab in our DFT code, with a search for lower electronic states, 2 runs (108 to 121 atoms): 52 to 86 s each on 16 vCPUs (AMD EPYC, Intel Xeon).", "RPBE single point on a slab in our DFT code, with a search for lower electronic states, 2 runs (108 to 121 atoms): 34 to 89 s each on 16 vCPUs (AMD EPYC, Intel Xeon).", "rev-vdW-DF2 force constants of an adsorbate by finite differences in our DFT code, 3 runs (121 atoms): 450 to 885 s each on 16 vCPUs (AMD EPYC, Intel Xeon)."]}